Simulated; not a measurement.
{"formula": "Zn2P2S7", "space_group": "C2", "property": "Raman spectrum", "method": {"name": "harmonic modes at Γ, from force constants, Born charges and Raman tensors by perturbation theory in r²SCAN, with Placzek's formula for a powder's areas at 532 nm and 300 K, off resonance", "program": "The DFT code, with our own scripts for the modes, their symmetries and their areas", "known_error": "In our tests on 40 insulators, half of 110 measured Raman lines were met within 1.4%, and nine in ten within 7%; the line of largest area was the one that is measured strongest in 8 of 10 crystals (whose spectra we took from memory), and no efficiency was set against a measured one."}, "notes": ["Strongest means of largest area. Widths aren't calculated, and a narrow line may stand taller.", "Only a few kinds of bond are examined in naming a mode's motion, so it may also stretch others.", "Stability away from Γ wasn't calculated.", "The remaining notes are on the crystal's structure and ground state.", "The gap in r²SCAN is typically 20 to 30% too narrow, by our tests."], "caution": "Some of these results are doubtful; see the notes after them.", "structure": {"cell": {"a": 10.647, "b": 5.617, "c": 8.294, "beta": 105.78}, "sites": [["Zn", "4c", 0.2048, 0, 0.6484], ["P", "4c", 0.0771, 0.9723, 0.2096], ["S", "2a", 0, 0.204, 0], ["S", "4c", 0.0525, 0.7617, 0.7252], ["S", "4c", 0.1356, 0.2301, 0.3968], ["S", "4c", 0.2201, 0.789, 0.1506]], "relaxed_in": "r²SCAN", "starting_structure": "a calculated one from the Open Quantum Materials Database"}, "values": {"lines_allowed_by_symmetry": 30, "strongest_line_cm-1": 409, "strongest_line_percent_of_area": 24, "strongest_line_efficiency_1e-9_per_cm_per_sr": 630, "total_efficiency_1e-9_per_cm_per_sr": 2700, "lines": [{"frequency_cm-1": 61, "symmetry": "A", "area_percent_of_strongest": 8, "kinetic_energy_and_motion": "Zn 47%, S 43%"}, {"frequency_cm-1": 85, "symmetry": "B", "area_percent_of_strongest": 6, "kinetic_energy_and_motion": "S 71%, Zn 19%; turns P₂S₇ groups"}, {"frequency_cm-1": 92, "symmetry": "A", "area_percent_of_strongest": 29, "kinetic_energy_and_motion": "Zn 57%, S 39%"}, {"frequency_cm-1": 96, "symmetry": "B", "area_percent_of_strongest": 4, "kinetic_energy_and_motion": "Zn 59%, S 39%"}, {"frequency_cm-1": 102, "symmetry": "A", "area_percent_of_strongest": 36, "kinetic_energy_and_motion": "S 56%, Zn 43%"}, {"frequency_cm-1": 111, "symmetry": "B", "area_percent_of_strongest": 13, "kinetic_energy_and_motion": "S 80%, Zn 15%; bends P₂S₇ groups"}, {"frequency_cm-1": 145, "symmetry": "B", "area_percent_of_strongest": 4, "kinetic_energy_and_motion": "S 51%, Zn 43%"}, {"frequency_cm-1": 147, "symmetry": "A", "area_percent_of_strongest": 6, "kinetic_energy_and_motion": "S 78%, Zn 19%; bends P₂S₇ groups"}, {"frequency_cm-1": 166, "symmetry": "A", "area_percent_of_strongest": 7, "kinetic_energy_and_motion": "S 53%, Zn 31%, P 17%"}, {"frequency_cm-1": 168, "symmetry": "A", "area_percent_of_strongest": 17, "kinetic_energy_and_motion": "S 52%, Zn 32%, P 16%"}, {"frequency_cm-1": 180, "symmetry": "B", "area_percent_of_strongest": 8, "kinetic_energy_and_motion": "S 78%"}, {"frequency_cm-1": 188, "symmetry": "B", "area_percent_of_strongest": 8, "kinetic_energy_and_motion": "S 54%, Zn 32%"}, {"frequency_cm-1": 219, "symmetry": "B", "area_percent_of_strongest": 9, "kinetic_energy_and_motion": "S 65%, Zn 26%; bends P₂S₇ groups"}, {"frequency_cm-1": 225, "symmetry": "A", "area_percent_of_strongest": 24, "kinetic_energy_and_motion": "S 92%; bends P₂S₇ groups"}, {"frequency_cm-1": 246, "symmetry": "B", "area_percent_of_strongest": 22, "kinetic_energy_and_motion": "S 75%, P 21%; bends P₂S₇ groups"}, {"frequency_cm-1": 264, "symmetry": "A", "area_percent_of_strongest": 19, "kinetic_energy_and_motion": "S 79%; bends P₂S₇ groups"}, {"frequency_cm-1": 286, "symmetry": "A", "area_percent_of_strongest": 37, "kinetic_energy_and_motion": "S 74%, P 18%; bends P₂S₇ groups"}, {"frequency_cm-1": 287, "symmetry": "B", "area_percent_of_strongest": 4, "kinetic_energy_and_motion": "S 93%; bends P₂S₇ groups"}, {"frequency_cm-1": 316, "symmetry": "B", "area_percent_of_strongest": 3, "kinetic_energy_and_motion": "S 83%; bends P₂S₇ groups"}, {"frequency_cm-1": 323, "symmetry": "A", "area_percent_of_strongest": 22, "kinetic_energy_and_motion": "S 87%; bends P₂S₇ groups"}, {"frequency_cm-1": 328, "symmetry": "B", "area_percent_of_strongest": 9, "kinetic_energy_and_motion": "S 82%; bends P₂S₇ groups"}, {"frequency_cm-1": 331, "symmetry": "A", "area_percent_of_strongest": 7, "kinetic_energy_and_motion": "S 85%; bends P₂S₇ groups"}, {"frequency_cm-1": 386, "symmetry": "B", "area_percent_of_strongest": 1, "kinetic_energy_and_motion": "S 71%, P 28%; stretches P–S antisymmetrically"}, {"frequency_cm-1": 409, "symmetry": "A", "area_percent_of_strongest": 100, "kinetic_energy_and_motion": "S 94%; stretches P–S symmetrically"}, {"frequency_cm-1": 426, "symmetry": "B", "area_percent_of_strongest": 3, "kinetic_energy_and_motion": "S 68%, P 32%; stretches P–S"}, {"frequency_cm-1": 482, "symmetry": "A", "area_percent_of_strongest": 2, "kinetic_energy_and_motion": "P 61%, S 38%; stretches P–S"}, {"frequency_cm-1": 542, "symmetry": "B", "area_percent_of_strongest": "<1", "kinetic_energy_and_motion": "P 56%, S 44%; stretches P–S antisymmetrically"}, {"frequency_cm-1": 569, "symmetry": "A", "area_percent_of_strongest": 15, "kinetic_energy_and_motion": "P 61%, S 38%; stretches P–S"}, {"frequency_cm-1": 593, "symmetry": "B", "area_percent_of_strongest": 3, "kinetic_energy_and_motion": "P 61%, S 39%; stretches P–S antisymmetrically"}, {"frequency_cm-1": 602, "symmetry": "A", "area_percent_of_strongest": 1, "kinetic_energy_and_motion": "P 62%, S 38%; stretches P–S antisymmetrically"}], "optical_modes_by_where_symmetry_allows_them": {"Raman and infrared": "15A + 15B"}, "mean_electronic_permittivity": 5.31}, "ground_state": {"method": "r²SCAN", "program": "dft", "energy_above_hull_meV_per_atom": 9, "magnetic_order": "none"}, "notes_on_the_results": {"notes": ["In the vibration at 409 cm⁻¹, with the largest move of an atom taken as 0.1 Å, the first-order changes of length include +0.04 to +0.09 Å for P–S (2.00 to 2.15 Å long, and changing most at 2.15) and −0.04 to +0.02 Å for Zn–S (2.31 to 2.39 Å long, and changing most at 2.32).", "For the three strongest lines, the sites with at least 15% of the kinetic energy are: S1 (31%), S2 (27%) and S4 (22%) in the A line at 409 cm⁻¹; S3 (57%) and P (18%) in the A line at 286 cm⁻¹; Zn (43%) and S4 (40%) in the A line at 102 cm⁻¹. An element's sites are numbered in the structure's order.", "With a least direct gap of only 2.78 eV in r²SCAN, the Raman strengths are rough, and in our test a gap of 1.2 eV gave ZnO the wrong strongest line. They grow fast as a gap narrows, so any error in the gap shows in them, and a laser of 2.33 eV that is near the real gap, or above it, gives other strengths, by resonance.", "Polar modes are given at their transverse frequencies, with only the Raman area that is scattered within about 15 cm⁻¹ of those. Their longitudinal and oblique waves scatter at other frequencies, up to 629 cm⁻¹, and are left out of the lines, the total and the shares."]}, "run_times": {"this_property": ["r²SCAN DFPT Γ-point phonons, permittivity and Born charges with their ground state (11 atoms, 72 k-points, further k-points of its own for the field's response): 40 s on 16 vCPUs (AMD EPYC).", "r²SCAN DFPT Raman tensors and χ⁽²⁾ with their ground state (11 atoms, 48 k-points, further k-points of its own for the field's response): 65 s on 16 vCPUs (Intel Xeon).", "Together these used 28 vCPU-minutes."]}}